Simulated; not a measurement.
{"formula": "RbSrMnI5", "space_group": "C2/c", "property": "orbital make-up of the electronic states", "method": {"name": "r²SCAN+U+rVV10 (U = 1.7 eV on Mn), with Löwdin's projections of the states", "program": "our DFT code", "known_error": "In our tests on eleven compounds of Cr to Ni, VASP's U, which acts on other orbitals than our DFT code's, gave the d states 1 to 9 points more of the valence edge, in one made the lowest empty state another band's, and moved the d states' centre up by up to 0.4 eV and the anion's p down by up to 0.6 in the five where those were compared, while another choice of orbitals often changes a share by 10 to 60% of itself."}, "notes": ["Our DFT code projects the states on free atoms' orbitals, made orthogonal by Löwdin's method, and our own script averages over energy, so counts and shares are approximate.", "A shell's centre is the mean energy of the middle 80% of its filled states, over all its element's atoms, and its marks are the means around their 10% and 90% points. Its count includes its share of the bonds, so a formally empty shell has one too.", "Energies are from the valence-band top, and states are counted down to −12 eV, or −17 for Rb 4p and I 5p. A shell may have gaps between its marks, so its centre is a mean and needn't be a level. Weight in a distant band can pull a mark far out, and the centre too.", "The U lowers the filled states of the shell that it acts on and raises the empty ones, so these figures depend on its size.", "The shares of the highest filled and the lowest empty state are means over any states that are degenerate with them. Those within 0.3 eV can differ, since a flatter band nearby can outweigh that state.", "The rest of the states lies in shells that aren't named, such as most elements' outer s, or in no orbital, as between the atoms. Most metals' empty p shells aren't projected on, so their neighbours' counts and shares take in part of that weight.", "The empty d shell of Sr is projected on for the shares, and not for the counts.", "The d shell of Sr is wide enough to take in part of the neighbours' states, so its weight in the filled states can be too high.", "These states are calculated without spin–orbit coupling, which would split I 5p and Rb 4p.", "The remaining notes are on the crystal's structure and ground state.", "In our tests on five chlorides and bromides, the gap in r²SCAN with a U was up to 1.5 eV too narrow.", "With spin–orbit coupling a gap in r²SCAN+U+rVV10 is usually too narrow, so it needn't be nearer the real one than the gap without.", "r²SCAN+U+rVV10 can choose the wrong magnetic order, or give one to a crystal that really has none."], "caution": "The crystal's structure or ground state is in some doubt; see the notes after the results.", "values": {"filled_shells": {"Rb 4p": {"electrons_per_atom": 6.0, "centre_eV": -9.85, "lower_mark_eV": -9.9, "upper_mark_eV": -9.8}, "Mn 3d": {"electrons_per_atom": 5.3, "centre_eV": -3.47, "lower_mark_eV": -3.8, "upper_mark_eV": -1.3}, "I 5p": {"electrons_per_atom": 5.7, "centre_eV": -1.1, "lower_mark_eV": -2.3, "upper_mark_eV": -0.3}}, "shares_within_0.3_eV_of_the_valence_band_top_percent": {"I 5p": 93, "Mn 3d": 4, "Sr 4d": 2, "the rest": 1}, "shares_within_0.3_eV_of_the_conduction_band_bottom_percent": {"Mn 3d": 83, "I 5p": 4, "Sr 4d": 3, "the rest": 9}, "shares_of_the_highest_filled_state_percent": {"I 5p": 95, "Mn 3d": 4, "the rest": 1}, "shares_of_the_lowest_empty_state_percent": {"Mn 3d": 78, "Sr 4d": 7, "I 5p": 3, "the rest": 11}}, "structure": {"cell": {"a": 10.33, "b": 13.827, "c": 11.201, "beta": 112.78}, "sites": [["Rb", "4e", 0, 0.3606, 0.25], ["Sr", "4a", 0, 0, 0], ["Mn", "4e", 0, 0.6828, 0.25], ["I", "4e", 0, 0.1031, 0.25], ["I", "8f", 0.134, 0.2101, 0.6301], ["I", "8f", 0.1746, 0.4285, 0.9505]], "relaxed_in": "r²SCAN+U+rVV10 (U = 1.7 eV on Mn)", "starting_structure": "a calculated one from the Alexandria database"}, "ground_state": {"method": "r²SCAN+U+rVV10", "program": "our DFT code", "energy_above_hull_meV_per_atom": 60, "magnetic_order": "antiferromagnetic", "kind_of_order_is_decided_in_this_method": false}, "notes_on_the_results": {"notes": ["The highest energy at which Rb 4p holds most of the states is −9.77 eV, and the next band begins 5.95 eV above that.", "The remaining notes are on the crystal's structure and ground state.", "The magnetic order is undecided, since the lowest states are too close to rank with confidence.", "The gap depends on the order: in r²SCAN+U+rVV10 and on the same k-points, another state, with a net moment of 5.0 μB per formula unit, has a gap that is 0.16 eV narrower."]}, "run_times": {"this_property": ["Our DFT code, r²SCAN+U+rVV10 single point with density of states, 2 runs (16 atoms, 48 k-points, 294-point k-mesh for the density of states, spin-polarised): 6.3 to 11 min each on 16 vCPUs (Intel Xeon).", "Of these, the runs added for the analysis of the shells (methods run: r²SCAN+U+rVV10) used 1.7 vCPU-hours.", "Of these, the runs added for the analysis of the band edges (methods run: r²SCAN+U+rVV10) used 2.9 vCPU-hours.", "A calculation may also rest on runs that weren't added for it."]}}